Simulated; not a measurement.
{"series": "Selective deposition: a layer of each inhibitor on amorphous Al₂O₃ with 7.2 F per nm²", "what_changes": "the inhibitor", "about": "These values are gathered from the members' own records, and the series may have further members that aren't given here. A pair of members is compared in the methods that have both. The methods disagree on it if two put it in opposite orders, each by more than any stated margin, and it's otherwise too close to tell if one is within that margin. Signs are counted likewise. A percentage is null where the mean size is within the margin. Agreement between methods doesn't show that they're right.", "quantities": [{"quantity": "the energy of adding the first molecule, in eV", "methods_and_checks": ["Plane-wave PAW DFT on slabs in the DFT code, with no zero-point terms. Learned potentials proposed the packings, r²SCAN+rVV10 relaxed them, and any other method is a single point on those. Each energy is that of its own equation, and the full layer is by our own criterion. A lower packing may exist. This method's transition states missed our check against measurements: r²SCAN+rVV10 put 18 of 19, mostly of small molecules on silicon and metals, lower against the gas than experiments do, and was off by 0.38 eV on average (76% of their mean size, or 3.7 decades in a rate at 250 °C), and rev-vdW-DF2 by 0.30 eV (59%). A second check judged r²SCAN+rVV10's mean errors by pass marks that we fixed beforehand. Its measurements are mostly of small molecules, and its desorptions mostly of weakly bound ones, near 200 K. The 55 free-energy barriers to desorption from metals were 22% off, mostly too high, which passes, but is no better than guessing one value for all (rev-vdW-DF2 was 30% off, mostly too low, and misses). Without Au and Ag r²SCAN+rVV10's error is 32%, which would miss. The 31 on bare oxides and graphite were 18% off, which passes (rev-vdW-DF2 was 29% off, and misses). The 20 prefactors of desorption were 1.5 decades off, mostly too high, which only just passes, but is no better than guessing one value for all. The 16 free-energy barriers to a first reaction on metals were 26% off, mostly too low, which misses (rev-vdW-DF2 was 26% off, mostly too low, and misses). The 14 free-energy barriers to a layer's decomposition on metals were 51% off, mostly too high, which misses, and is no better than guessing one value for all (rev-vdW-DF2 was 50% off, and misses). The worst was four times too high, in a perfect layer that left its fragments no free site, and 3 more layers gave no value. The 10 chances that a precursor reacts at a collision were 4.2 decades off, too high in 8, which misses, and is no better than guessing one value for all (rev-vdW-DF2 was 4.0 decades off, too high in 8, and misses). About half of those references are our estimates from the dose that saturates a face, whereas the calculation is for its best site. The 12 chances that H₂ or CH₄ reacts at a collision with a metal were 1.6 decades off, too high in 12, which passes (rev-vdW-DF2 was 1.0 decades off, too high in 10, and passes). The 43 full layers' densities were 27% off, which misses. On metals the outcome was right for 42 of 43 molecules that react on heating, and 18 of 27 that leave whole, which misses. Another 5 of its slowest cases hadn't ended. No rate was checked for a precursor of Mo, Ru or Hf, on a native oxide, or for any precursor on a layer. These are calculated steps on ideal slabs, and no forecast of whether or where a film grows, even where the methods agree. A rule that we built on such steps called 22 of 50 published cases of selective deposition rightly (44%), where always saying “no selectivity” gets 25."], "members": [{"member": "SiMe₃(NMe₂) [(dimethylamino)trimethylsilane]", "note": "SiMe₃(NMe₂) → SiMe₃(NMe₂)*, up to 0.9 per nm². Its own record lists a doubt.", "r²SCAN+rVV10": -1.9, "rev-vdW-DF2": -1.76, "optB88-vdW": -2.03, "HSE06-D3(BJ)": -1.92, "ωB97M-V": -2.0}, {"member": "aniline", "note": "aniline → aniline*, up to 0.9 per nm². Its own record lists a doubt.", "r²SCAN+rVV10": -2.0, "rev-vdW-DF2": -1.87, "optB88-vdW": -2.1, "HSE06-D3(BJ)": -2.12, "ωB97M-V": -2.11}], "agreement": {"margin": 0.03, "all methods": {"on_each_member's_sign": {"agree": 2, "disagree": 0}, "on_each_pair's_order": {"agree": 1, "disagree": 0}}, "rev-vdW-DF2 against r²SCAN+rVV10": {"on_each_member's_sign": {"agree": 2, "disagree": 0}, "on_each_pair's_order": {"agree": 1, "disagree": 0}, "mean_difference": 0.135, "mean_absolute_difference_as_percent_of_the_mean_size": 6.9, "mean_absolute_difference_in_changes_between_members_as_percent_of_their_mean_size": 10.0}, "optB88-vdW against r²SCAN+rVV10": {"on_each_member's_sign": {"agree": 2, "disagree": 0}, "on_each_pair's_order": {"agree": 1, "disagree": 0}, "mean_difference": -0.115, "mean_absolute_difference_as_percent_of_the_mean_size": 5.9, "mean_absolute_difference_in_changes_between_members_as_percent_of_their_mean_size": 30.0}, "HSE06-D3(BJ) against r²SCAN+rVV10": {"on_each_member's_sign": {"agree": 2, "disagree": 0}, "on_each_pair's_order": {"agree": 1, "disagree": 0}, "mean_difference": -0.07, "mean_absolute_difference_as_percent_of_the_mean_size": 3.6, "mean_absolute_difference_in_changes_between_members_as_percent_of_their_mean_size": 100.0}, "ωB97M-V against r²SCAN+rVV10": {"on_each_member's_sign": {"agree": 2, "disagree": 0}, "on_each_pair's_order": {"agree": 1, "disagree": 0}, "mean_difference": -0.105, "mean_absolute_difference_as_percent_of_the_mean_size": 5.4, "mean_absolute_difference_in_changes_between_members_as_percent_of_their_mean_size": 10.0}}}, {"quantity": "the mean energy of adding a molecule, up to the full layer, in eV", "methods_and_checks": ["Plane-wave PAW DFT on slabs in the DFT code, with no zero-point terms. Learned potentials proposed the packings, r²SCAN+rVV10 relaxed them, and any other method is a single point on those. Each energy is that of its own equation, and the full layer is by our own criterion. A lower packing may exist. This method's transition states missed our check against measurements: r²SCAN+rVV10 put 18 of 19, mostly of small molecules on silicon and metals, lower against the gas than experiments do, and was off by 0.38 eV on average (76% of their mean size, or 3.7 decades in a rate at 250 °C), and rev-vdW-DF2 by 0.30 eV (59%). A second check judged r²SCAN+rVV10's mean errors by pass marks that we fixed beforehand. Its measurements are mostly of small molecules, and its desorptions mostly of weakly bound ones, near 200 K. The 55 free-energy barriers to desorption from metals were 22% off, mostly too high, which passes, but is no better than guessing one value for all (rev-vdW-DF2 was 30% off, mostly too low, and misses). Without Au and Ag r²SCAN+rVV10's error is 32%, which would miss. The 31 on bare oxides and graphite were 18% off, which passes (rev-vdW-DF2 was 29% off, and misses). The 20 prefactors of desorption were 1.5 decades off, mostly too high, which only just passes, but is no better than guessing one value for all. The 16 free-energy barriers to a first reaction on metals were 26% off, mostly too low, which misses (rev-vdW-DF2 was 26% off, mostly too low, and misses). The 14 free-energy barriers to a layer's decomposition on metals were 51% off, mostly too high, which misses, and is no better than guessing one value for all (rev-vdW-DF2 was 50% off, and misses). The worst was four times too high, in a perfect layer that left its fragments no free site, and 3 more layers gave no value. The 10 chances that a precursor reacts at a collision were 4.2 decades off, too high in 8, which misses, and is no better than guessing one value for all (rev-vdW-DF2 was 4.0 decades off, too high in 8, and misses). About half of those references are our estimates from the dose that saturates a face, whereas the calculation is for its best site. The 12 chances that H₂ or CH₄ reacts at a collision with a metal were 1.6 decades off, too high in 12, which passes (rev-vdW-DF2 was 1.0 decades off, too high in 10, and passes). The 43 full layers' densities were 27% off, which misses. On metals the outcome was right for 42 of 43 molecules that react on heating, and 18 of 27 that leave whole, which misses. Another 5 of its slowest cases hadn't ended. No rate was checked for a precursor of Mo, Ru or Hf, on a native oxide, or for any precursor on a layer. These are calculated steps on ideal slabs, and no forecast of whether or where a film grows, even where the methods agree. A rule that we built on such steps called 22 of 50 published cases of selective deposition rightly (44%), where always saying “no selectivity” gets 25."], "members": [{"member": "SiMe₃(NMe₂) [(dimethylamino)trimethylsilane]", "note": "SiMe₃(NMe₂) → SiMe₃(NMe₂)*, up to 0.9 per nm². Its own record lists a doubt.", "r²SCAN+rVV10": -1.9, "rev-vdW-DF2": -1.76, "optB88-vdW": -2.03, "HSE06-D3(BJ)": -1.92, "ωB97M-V": -2.0}, {"member": "aniline", "note": "aniline → aniline*, up to 0.9 per nm². Its own record lists a doubt.", "r²SCAN+rVV10": -2.0, "rev-vdW-DF2": -1.87, "optB88-vdW": -2.1, "HSE06-D3(BJ)": -2.12, "ωB97M-V": -2.11}], "agreement": {"margin": 0.03, "all methods": {"on_each_member's_sign": {"agree": 2, "disagree": 0}, "on_each_pair's_order": {"agree": 1, "disagree": 0}}, "rev-vdW-DF2 against r²SCAN+rVV10": {"on_each_member's_sign": {"agree": 2, "disagree": 0}, "on_each_pair's_order": {"agree": 1, "disagree": 0}, "mean_difference": 0.135, "mean_absolute_difference_as_percent_of_the_mean_size": 6.9, "mean_absolute_difference_in_changes_between_members_as_percent_of_their_mean_size": 10.0}, "optB88-vdW against r²SCAN+rVV10": {"on_each_member's_sign": {"agree": 2, "disagree": 0}, "on_each_pair's_order": {"agree": 1, "disagree": 0}, "mean_difference": -0.115, "mean_absolute_difference_as_percent_of_the_mean_size": 5.9, "mean_absolute_difference_in_changes_between_members_as_percent_of_their_mean_size": 30.0}, "HSE06-D3(BJ) against r²SCAN+rVV10": {"on_each_member's_sign": {"agree": 2, "disagree": 0}, "on_each_pair's_order": {"agree": 1, "disagree": 0}, "mean_difference": -0.07, "mean_absolute_difference_as_percent_of_the_mean_size": 3.6, "mean_absolute_difference_in_changes_between_members_as_percent_of_their_mean_size": 100.0}, "ωB97M-V against r²SCAN+rVV10": {"on_each_member's_sign": {"agree": 2, "disagree": 0}, "on_each_pair's_order": {"agree": 1, "disagree": 0}, "mean_difference": -0.105, "mean_absolute_difference_as_percent_of_the_mean_size": 5.4, "mean_absolute_difference_in_changes_between_members_as_percent_of_their_mean_size": 10.0}}}]}